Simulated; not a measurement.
{"formula": "BaYAgF6", "space_group": "P-31c", "property": "elastic stiffness", "method": {"name": "r²SCAN, from the stresses under strains of about 1% with the atoms relaxed, at 0 K", "program": "dft", "known_error": "In our tests of r²SCAN on semiconductors and insulators without moments, the bulk modulus was typically 6% from the measured one (167 crystals), and the shear modulus 4%, mostly too high (57)."}, "notes": ["The constants are the independent ones, in Voigt's notation, with x along a and y in the plane of a and b.", "The first three moduli are a polycrystal's, as Hill's means of Reuss's and Voigt's bounds, and they give the sound speeds and the Debye temperature. The hydrostatic bulk modulus is a single crystal's, in the limit of zero pressure. The minimum conductivity is Cahill's estimate of what vibrations alone would carry in the same solid fully disordered, at high temperature, and isn't the crystal's.", "An elastically stable crystal can still have unstable vibrations.", "The remaining notes are on the crystal's structure and ground state.", "r²SCAN puts Cu's and Ag's filled d levels too high, so such a compound's gap is typically 1 to 2 eV too narrow, and can close."], "caution": "Some of these results are doubtful; see the notes after them.", "structure": {"cell": {"a": 6.034, "c": 11.057}, "sites": [["Ag", "2c", "1/3", "2/3", 0.25], ["Ba", "2b", 0, 0, 0], ["Y", "2d", "2/3", "1/3", 0.25], ["F", "12i", 0.0359, 0.3664, 0.6393]], "relaxed_in": "r²SCAN", "starting_structure": "a calculated one from the Alexandria database"}, "values": {"bulk_modulus_GPa": 47.2, "shear_modulus_GPa": 10.8, "young_modulus_GPa": 30.2, "poisson_ratio": 0.39, "elastically_stable": true, "elastic_constants_GPa": {"C11": 63.1, "C12": 49.3, "C13": 42.2, "C33": 46.4, "C44": 23.4, "C15": 4.3}, "density_g_per_cm3": 4.27, "hydrostatic_bulk_modulus_GPa": 45.4, "bulk_modulus_bounds_GPa": [45.4, 48.9], "shear_modulus_bounds_GPa": [8.4, 13.3], "universal_anisotropy_index": 3.0, "bulk_over_shear_modulus": 4.35, "young_moduli_along_x_y_z_GPa": [18.2, 18.2, 14.7], "linear_compressibilities_along_x_y_z_per_TPa": [2.54, 2.54, 16.9], "longitudinal_sound_speed_km_per_s": 3.8, "transverse_sound_speed_km_per_s": 1.59, "mean_sound_speed_km_per_s": 1.8, "debye_temperature_K": 200, "minimum_lattice_thermal_conductivity_W_per_m_K": 0.54}, "ground_state": {"method": "r²SCAN", "program": "dft", "energy_above_hull_meV_per_atom": 131, "magnetic_order": "none"}, "notes_on_the_results": {"notes": ["The crystal is so anisotropic that its polycrystal's shear modulus, and what follows from that, is only a rough guide."]}, "run_times": {"this_property": ["r²SCAN relaxation in a fixed cell for the elastic constants, 5 runs (18 atoms, 75 k-points): from 9 s (2 steps) to 21 s (4 steps) on 16 vCPUs (AMD EPYC), summing to 80 s."]}}